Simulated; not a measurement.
{"formula": "MoSb4O12", "space_group": "I4/mmm", "property": "magnetic ordering temperature, exchange couplings and magnons", "method": {"name": "r²SCAN+U (U = 2.7 eV on Mo) fit to collinear orders' energies, with a classical Monte Carlo", "program": "The DFT code and UppASD 6.0.2", "known_error": "On oxides and fluorides with a U it was mostly too low, and came within a quarter of the measured ordering temperature for 7 of 9 in our first test but only 1 of 11 in a second, where it gave 0.1 to 2 times the measured one, and it was far too high for a ferromagnetic iodide."}, "notes": ["These values belong to the calculated collinear order, which may well not be the real one, and another order would have others.", "The couplings are from the energies of collinear orders, with the relaxed crystal held. 6 runs were made, in cells of up to 34 atoms. The k-meshes have 30 to 36 points.", "They are fitted to E = −Σ J e·e over pairs of unit vectors, so a positive J favours parallel spins. There are 3 couplings, out to 7.7 Å, which take in those of longer bonds. They have as many terms as there are energies, so nothing tests the fit.", "The model leaves out anisotropy, which can hold a collinear order against a small gain.", "The Curie–Weiss temperature is much rougher than an ordering temperature, and can have the wrong sign where couplings compete.", "A coupling's neighbours are the number of such pairs that an atom of its first site has, on average.", "With the same couplings, quantum spins S would have mean-field and Curie–Weiss temperatures (S + 1)/S times as large as these classical ones.", "With a U the couplings and magnons may still be too strong. Classical spins order too low, which can hide that in the temperature.", "The values leave out spin–orbit coupling.", "The remaining notes are on the crystal's structure and ground state.", "The gap in r²SCAN+U may be too narrow, but a U on Mo or W can also open a gap in a crystal that is really a metal.", "r²SCAN+U can choose the wrong magnetic order, or give one to a crystal that really has none."], "caution": "Some of these results are doubtful; see the notes after them.", "structure": {"cell": {"a": 7.67, "c": 7.271}, "sites": [["Mo", "2a", 0, 0, 0], ["Sb", "8f", 0.25, 0.25, 0.25], ["O", "8h", 0.3087, 0.3087, 0], ["O", "16n", 0, 0.232, 0.1749]], "relaxed_in": "r²SCAN+U (U = 2.7 eV on Mo)", "starting_structure": "a calculated one from the Alexandria database"}, "values": {"neel_temperature_K": null, "mean_field_temperature_K": null, "curie_weiss_temperature_K": -19, "model_keeps_the_order": false, "magnon_bandwidth_meV": null, "mean_spins_with_what_they_induce_μB": {"Mo": 2.0}, "chief_couplings": [{"pair": "Mo–Mo", "distance_Å": 6.53, "neighbours": 8, "spins": "half opposed", "J_meV": -0.36}, {"pair": "Mo–Mo", "distance_Å": 7.27, "neighbours": 2, "spins": "opposed", "J_meV": -0.98}, {"pair": "Mo–Mo", "distance_Å": 7.67, "neighbours": 4, "spins": "half opposed", "J_meV": -0.02}]}, "ground_state": {"method": "r²SCAN+U", "program": "dft", "energy_above_hull_meV_per_atom": 72, "magnetic_order": "antiferromagnetic"}, "notes_on_the_results": {"notes": ["All of one atom's couplings add up to: Mo +1.96 meV. In such a sum each counts as positive where it favours this order. In the model, parallel spins lie 3.5 meV per spin above this order, with the structure held.", "Cooled in UppASD, the model ends in a spiral or canted state, 0.22 meV per spin below this order. That gain is 18.4% of the cooled state's energy. In that state the Mo–Mo pairs at 6.53 Å that are parallel in this order have a mean cosine of −0.31, and the Mo–Mo pairs at 6.53 Å that are opposed in this order have a mean cosine of −0.38.", "In a classical Monte Carlo (UppASD) the cooled state orders at 3.9 K, against 9.2 K in mean field. Since that state isn't the collinear order that was calculated, neither of its temperatures is given as a value."]}, "run_times": {"this_property": ["r²SCAN+U single point, 4 runs (34 atoms, spin-polarised): from 12 s (30 k-points) to 16 s (32 k-points) on 16 vCPUs (AMD EPYC), summing to 56 s.", "r²SCAN+U single point, 2 runs (34 atoms, 36 k-points, spin-polarised): 26 to 32 s each on 4 vCPUs (AMD EPYC).", "UppASD, classical Heisenberg Monte Carlo temperature scan with the model's ground state (2 spins and 14 couplings per cell, supercells of some thousands of spins): 19 s on 16 vCPUs (AMD EPYC).", "Together these used 24 vCPU-minutes."]}}